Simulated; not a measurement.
{"formula": "Ca2YTaN4", "space_group": "P2/m", "property": "relaxed structure and formation energy", "method": {"name": "r²SCAN", "program": "dft", "known_error": "On compounds other than oxides and halides in our tests, it missed measured formation enthalpies by 0.06 eV per atom and volumes by 1.6% on average. Its competing phases and elements may have used any of our builds. Put on one zero, their energies agreed within 0.13 meV per atom in nine of ten, but about one magnetic run in fifty ended in another state."}, "notes": ["A learned potential took the relaxation's first steps, and DFT finished it. No distortion of lower symmetry was looked for, except any that an order of spins or orbitals brings, so the crystal may be unstable against one.", "The values with spin–orbit coupling rest on a further run, with no atom moved. All the others leave it out.", "The hull is built from a list of measured and predicted phases of these elements, in the same method. Most of those were relaxed by a learned potential and then loosely by DFT, which in a few left the potential's cell as it was.", "In our tests the cohesive energies of 22 transition metals missed by 0.4 eV per atom on average, and a compound carries its elements' errors in proportion.", "A label such as Ca1 counts that element's sites, in the structure's order.", "Through its 6 N, Ca1 shares edges with 6 Ca, 4 Y and 2 Ta, and corners with 6 Ta. Through its 6 N, Ca2 shares edges with 6 Ca, 2 Y and 4 Ta, and corners with 6 Y. Through its 6 N, Y shares edges with 6 Ca, 2 Y and 4 Ta, and corners with 6 Ca. Through its 6 N, Ta shares edges with 6 Ca, 4 Y and 2 Ta, and corners with 6 Ca.", "The formation energy is relative to fcc Ca, hcp Y (ferromagnetic in r²SCAN, unlike the real metal; the moments lower that metal by about 40 meV per Y atom), bcc Ta and N₂ molecules.", "Our list of phases has no other structure of this formula, so none was compared."], "caution": "Some of these results are doubtful; see the notes after them.", "structure": {"cell": {"a": 5.795, "b": 3.307, "c": 5.896, "beta": 108.96}, "sites": [["Ca", "1a", 0, 0, 0], ["Ca", "1e", 0.5, 0.5, 0], ["Y", "1f", 0, 0.5, 0.5], ["Ta", "1g", 0.5, 0, 0.5], ["N", "2m", 0.27, 0, 0.7143], ["N", "2n", 0.2816, 0.5, 0.2865]], "relaxed_in": "r²SCAN", "before_relaxation": {"source": "a calculated one from the Alexandria database", "space_group": "P2/m", "cell": {"a": 5.826, "b": 3.325, "c": 5.932, "beta": 108.97}, "sites": [["Ca", "1a", 0, 0, 0], ["Ca", "1e", 0.5, 0.5, 0], ["Y", "1f", 0, 0.5, 0.5], ["Ta", "1g", 0.5, 0, 0.5], ["N", "2m", 0.27, 0, 0.7151], ["N", "2n", 0.2816, 0.5, 0.2861]]}}, "values": {"formation_energy_eV_per_atom": -1.54, "energy_above_hull_meV_per_atom": 60, "cohesive_energy_eV_per_atom": 5.96, "band_gap_eV": 0.26, "gap_is_direct": true, "least_direct_gap_eV": 0.26, "density_g_per_cm3": 6.31, "volume_Å3_per_atom": 13.36, "magnetic_order": "none", "formation_energy_with_spin_orbit_eV_per_atom": -1.538, "band_gap_with_spin_orbit_eV": 0.26, "least_direct_gap_with_spin_orbit_eV": 0.26, "dimensions_of_bonding": 3, "is_polar": false, "nearest_neighbours_Å": {"Ta–N": 2.11, "Y–N": 2.34, "Ca–N": 2.42}, "neighbours": {"Ca1": "6 N (4 at 2.54 and 2 at 2.65 Å) [CaN₆ octahedron, angles 81 to 99°]", "Ca2": "6 N (2 at 2.42 and 4 at 2.43 Å) [CaN₆ octahedron, angles 79 to 101°]", "Y": "6 N (4 at 2.34 and 2 at 2.36 Å), 2 Y at 3.31 Å and 4 Ta at 3.34 Å [YN₆ octahedron, angles 80 to 100°]", "Ta": "6 N (2 at 2.11 and 4 at 2.21 Å), 2 Ta at 3.31 Å and 4 Y at 3.34 Å [TaN₆ octahedron, angles 83 to 97°]", "N1": "1 Ta at 2.11 Å, 2 Y at 2.34 Å and 3 Ca (2 at 2.43 and 1 at 2.65 Å)", "N2": "2 Ta at 2.21 Å, 1 Y at 2.36 Å and 3 Ca (1 at 2.42 and 2 at 2.54 Å)"}, "shortest_distances_of_other_pairs_Å": {"Ca–Ca": 3.31, "Ca–Y": 3.38, "Ca–Ta": 3.38}, "lowest_mixture_of_other_formulas": [{"formula": "Ca2TaN3", "space_group": "Cmc2_1", "share_of_atoms": 0.75, "formation_energy_eV_per_atom": -1.48, "structure_is_by_analogy": true}, {"formula": "YN", "space_group": "Fm-3m", "share_of_atoms": 0.25, "formation_energy_eV_per_atom": -1.959, "structure_is_from": "the Materials Project"}], "energy_above_that_mixture_meV_per_atom": 60}, "notes_on_the_results": {"notes": ["With a gap as narrow as this crystal's, r²SCAN can put the wrong valley lowest, as it does in Ge.", "No moments survive from a start with parallel spins.", "The band gap is direct, at Γ.", "Spin–orbit coupling changes the gap by at most a third, and on average narrows the direct gaps by under a third of the least one, so the bands are taken not to be inverted by it.", "In r²SCAN, a gap as narrow as this crystal's is often half the real one, or less."]}, "run_times": {"relaxation_and_ground_state": ["The learned potential PET-MAD, first guess at the structure, which DFT may not use (8 atoms): 14 s on 4 vCPUs (AMD EPYC).", "r²SCAN single point, 6 runs (8 atoms): from 6 s (120 k-points, light settings) to 15 s (336 k-points) on 4 vCPUs (AMD EPYC), summing to 63 s.", "r²SCAN relaxation (8 atoms, 168 k-points, 5 steps): 15 s on 4 vCPUs (AMD EPYC).", "r²SCAN single point with band energies (8 atoms, 240 k-points, bands at 324 k-points): 7 s on 16 vCPUs (AMD EPYC).", "r²SCAN single point with band energies (8 atoms, 240 k-points, bands at 5 k-points): 11 s on 4 vCPUs (AMD EPYC).", "r²SCAN+SOC single point with band energies, 2 runs (8 atoms, 120 k-points): 7 s (bands at 12 k-points) and 8 s (with a search for the band edges over many further k-points) on 16 vCPUs (AMD EPYC).", "Together these used 13 vCPU-minutes."]}}